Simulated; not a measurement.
{"formula": "CaHf(PO4)2", "space_group": "C2/m", "property": "band gap under pressure", "method": {"name": "r²SCAN, from cells of slightly less and more volume with the shape and atoms relaxed, at 0 K", "program": "dft", "known_error": "In our tests of r²SCAN on nine mostly stiff crystals without moments, the gap's dE/d ln V was on average 1.0 eV from the measured one and its dE/dP 7 meV per GPa, though a soft crystal's error per GPa can be many times that."}, "notes": ["The slopes leave out spin–orbit coupling, which can change them.", "The remaining notes are on the crystal's structure and ground state.", "The gap in r²SCAN is typically 20 to 30% too narrow, by our tests."], "caution": "Some of these results are doubtful; see the notes after them.", "values": {"gap_slope_with_pressure_meV_per_GPa": 1.9, "gap_slope_with_log_volume_eV": -0.12, "least_direct_gap_slope_with_log_volume_eV": -0.18, "hydrostatic_bulk_modulus_GPa": 63.1}, "structure": {"cell": {"a": 8.19, "b": 5.335, "c": 7.172, "beta": 89.69}, "sites": [["Ca", "2a", 0, 0, 0], ["Hf", "2c", 0, 0, 0.5], ["P", "4i", 0.3575, 0, 0.2641], ["O", "4i", 0.2396, 0, 0.4313], ["O", "4i", 0.2763, 0, 0.0777], ["O", "8j", 0.033, 0.2621, 0.7147]], "relaxed_in": "r²SCAN", "starting_structure": "a calculated one, made by putting other elements into a structure from the Materials Project or the Crystallography Open Database and relaxing it with the learned potential PET-OMat"}, "ground_state": {"method": "r²SCAN", "program": "dft", "energy_above_hull_meV_per_atom": 35, "band_gap_eV": 4.97, "band_gap_with_spin_orbit_eV": 4.96, "magnetic_order": "none"}, "notes_on_the_results": {"notes": ["With 2% less and more volume (steps of 0.02 in ln V), and the shape and atoms relaxed, the pressure changes by +1.32 and −1.20 GPa, which is a bulk modulus of 63.1 GPa. Each 1% of volume changes a by 0.49%, b by 0.10% and c by 0.41%, and the angles too.", "The r²SCAN gap changes by +4 meV when squeezed and by −1 meV when stretched, so dE/d ln V is −0.12 eV and dE/dP is 1.9 meV per GPa. The two sides differ, so that slope is rough.", "The least direct gap changes by +6 meV when squeezed and by −1 meV when stretched, so its dE/d ln V is −0.18 eV and its dE/dP is 2.9 meV per GPa. The two sides differ, so that slope is rough.", "A slope of under 1 eV in the volume is within the method's error, so even its sign is unsure.", "The remaining notes are on the crystal's structure and ground state.", "The crystal lies 35 meV per atom above another structure of this formula, one built by analogy with a form of CaZrP₂O₈, in space group Pnma."]}, "run_times": {"this_property": ["r²SCAN relaxation in a fixed cell, 7 runs (12 atoms, 240 k-points): from 13 s (3 steps) to 20 s (6 steps) on 16 vCPUs (AMD EPYC), summing to 1.9 min.", "r²SCAN single point with band energies, 3 runs (12 atoms, 60 k-points): from 13 s (bands at 53 k-points) to 15 s (bands at 54 k-points) on 4 vCPUs (AMD EPYC), summing to 41 s.", "Together these used 33 vCPU-minutes."]}}